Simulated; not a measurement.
{"formula": "BaSr2Ga4", "space_group": "Immm", "property": "electric field gradients and quadrupole couplings", "method": {"name": "r²SCAN", "program": "dft", "known_error": "In our tests on 74 crystals, 83 quadrupole couplings of various elements lay typically 10% from the measured ones, and within 25% four times in five, though small ones can be far off."}, "notes": ["The gradients are for atoms at rest. Vzz is the tensor's principal value of largest size. A coupling is the size of eQVzz/h, for the isotope's tabulated quadrupole moment Q (Stone, IAEA, INDC(NDS)-0833, 2021). A site's number counts its element's sites in the structure's order."], "caution": "Some of these results are doubtful; see the notes after them.", "values": {"sites": {"Ba": {"Vzz_1e21_V_per_m2": -4.24, "asymmetry": 0.6, "isotope": "137Ba", "quadrupole_coupling_size_MHz": 24.2, "highest_NQR_line_MHz": 12.8}, "Sr": {"Vzz_1e21_V_per_m2": 1.16, "asymmetry": 0.39, "isotope": "87Sr", "quadrupole_coupling_size_MHz": 8.59, "highest_NQR_line_MHz": 1.41}, "Ga1": {"Vzz_1e21_V_per_m2": -4.8, "asymmetry": 0.22, "Vzz_axis": "along a", "isotope": "69Ga", "quadrupole_coupling_size_MHz": 19.8, "highest_NQR_line_MHz": 10.0}, "Ga2": {"Vzz_1e21_V_per_m2": -2.96, "asymmetry": 0.99, "isotope": "69Ga", "quadrupole_coupling_size_MHz": 12.3, "highest_NQR_line_MHz": 7.06}}}, "structure": {"cell": {"a": 4.408, "b": 4.972, "c": 19.357}, "sites": [["Ba", "2a", 0, 0, 0], ["Sr", "4j", 0.5, 0, 0.1843], ["Ga", "4i", 0, 0, 0.432], ["Ga", "4j", 0.5, 0, 0.3654]], "relaxed_in": "r²SCAN", "starting_structure": "a calculated one from the Alexandria database"}, "ground_state": {"method": "r²SCAN", "program": "dft", "energy_above_hull_meV_per_atom": 31, "magnetic_order": "none"}, "notes_on_the_results": {"notes": ["By Löwdin's projections, Ga1's p orbital along the axis of Vzz holds 0.75 electrons, and the two across it 0.74 each on average; Ga2's p orbital along the axis of Vzz holds 0.76 electrons, and the two across it 0.82 each on average. These counts move charge from anions to cations, so they compare only between sites with like neighbours, and to about 0.03 electron. In our tests an imbalance of under 0.2 electron followed the gradient poorly.", "At Ba and Sr, a coarser mesh of k-points may change the gradient by up to a quarter, or by 0.04 × 10²¹ V/m² where it is small.", "Where the asymmetry is near 1, Vzz's sign and axis say little."]}, "run_times": {"this_property": ["r²SCAN single point with electric field gradients, 2 runs (7 atoms): 25 s (1,125 k-points) and 34 s (2,160 k-points) on 16 vCPUs (Intel Xeon).", "r²SCAN single point (7 atoms, 480 k-points): 28 s on 4 vCPUs (AMD EPYC).", "Together these used 18 vCPU-minutes."]}}